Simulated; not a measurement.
{"formula": "PuCl2F2", "space_group": "Cmmm", "property": "Bader charges", "method": {"name": "r²SCAN+rVV10, with Bader's analysis of the density", "program": "our DFT code", "known_error": "In our tests on over 100 crystals, our DFT code's and VASP's mean charges of an element differed by 0.01 e in the median, and by about 0.3 e at most, in perchlorates, where our DFT code's match a calculation with all the electrons."}, "notes": ["A Bader charge is not an oxidation state: in a salt it's usually smaller, and in an alloy it also counts how the atoms share the space.", "Our own script averages the atoms' charges, and gives any maximum of the density on a bond between two like atoms of a non-metal or metalloid to those atoms.", "The values leave out spin–orbit coupling.", "The remaining notes are on the crystal's structure and ground state.", "A partly filled 5f shell has several states in r²SCAN, and a calculation can end in one that is up to 0.1 eV per atom above the lowest, with another gap and another ranking of the magnetic orders.", "r²SCAN puts the filled 5f levels of plutonium too high and the empty ones too low, so the real gap may be much wider than r²SCAN's, as it was by 1.5 to 2 eV in our tests of three dioxides.", "With spin–orbit coupling a gap in r²SCAN+rVV10 is usually too narrow, so it needn't be nearer the real one than the gap without.", "r²SCAN+rVV10 can choose the wrong magnetic order, or give one to a crystal that really has none."], "caution": "The crystal's structure or ground state is in some doubt; see the notes after the results.", "structure": {"cell": {"a": 6.686, "b": 7.609, "c": 4.234}, "sites": [["Pu", "2a", 0, 0, 0], ["Cl", "4h", 0.2481, 0, 0.5], ["F", "4i", 0, 0.267, 0]], "relaxed_in": "r²SCAN+rVV10", "starting_structure": "a calculated one from the Alexandria database"}, "values": {"mean_charges_e": {"Pu": 2.46, "Cl": -0.59, "F": -0.64}, "mean_basin_volumes_Å3": {"Pu": 17.8, "Cl": 28.4, "F": 16.5}}, "ground_state": {"method": "r²SCAN+rVV10", "program": "our DFT code", "energy_above_hull_meV_per_atom": 150, "magnetic_order": "ferromagnetic", "kind_of_order_is_decided_in_this_method": false}, "notes_on_the_results": {"notes": ["The remaining notes are on the crystal's structure and ground state.", "The crystal's relaxation began in space group C2/m with 5 atoms in the primitive cell, and ended within 0.03 Å of the higher symmetry of space group Cmmm.", "The ground state's moments on plutonium are the spins alone, without the orbital moments that spin–orbit coupling brings. The real moments on plutonium, and their order, may be quite different, or they may vanish.", "The magnetic order is undecided, since the lowest states are too close to rank with confidence.", "The gap depends on the order: in r²SCAN+rVV10 and on the same k-points, another state, with opposed spins and no net moment, has a gap that is 0.06 eV wider."]}, "run_times": {"this_property": ["Our DFT code, r²SCAN+rVV10 single point with Bader charges (5 atoms, 360 k-points, spin-polarised): 1.9 min on 4 vCPUs (Intel Xeon)."]}}